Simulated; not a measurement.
{"formula": "ZrTiTa2", "space_group": "F-43m", "property": "magnetocrystalline anisotropy and orbital moments", "method": {"name": "r²SCAN with spin–orbit coupling, by second variation with a local stand-in for r²SCAN's exchange–correlation kernel in the spins' response", "program": "dft", "known_error": "We haven't tested its orbital moments against measurements."}, "notes": ["Orbital moments are means over a site's atoms, within atomic spheres, in second variation, and positive where parallel to the atom's spin.", "The finest k-mesh has 512 points, with 54 empty bands and a smearing of 0.1 eV.", "An element's sites are numbered as they come in the structure.", "The remaining notes are on the crystal's structure and ground state.", "r²SCAN can give a metal moments that are too large, or that the real one lacks, and can choose the wrong order."], "structure": {"cell": {"a": 6.735}, "sites": [["Zr", "4a", 0, 0, 0], ["Ti", "4c", 0.25, 0.25, 0.25], ["Ta", "4b", 0.5, 0.5, 0.5], ["Ta", "4d", 0.75, 0.75, 0.75]], "relaxed_in": "r²SCAN", "starting_structure": "a calculated one from the Open Quantum Materials Database"}, "values": {"anisotropy_constant_MJ_per_m3": null, "spin_magnetisation_T": 0.23, "orbital_moments_μB": {"spins along a": {"Ti": -0.059, "Ta1": 0.006, "Ta2": -0.041}}}, "ground_state": {"method": "r²SCAN", "program": "dft", "energy_above_hull_meV_per_atom": 114, "magnetic_order": "ferromagnetic"}, "notes_on_the_results": {"notes": ["Spin–orbit coupling is added to the collinear state by second variation. In r²SCAN the spin moments within atomic spheres are Zr 0.18, Ti 1.16, Ta1 0.20, Ta2 −0.45 μB.", "The crystal and its order are cubic, so to second order in the coupling no direction is favoured. The fourth-order constant that is left isn't calculated. In a metal it is usually some hundredths of a MJ/m³, but can be much more where an atom has a large orbital moment."]}, "run_times": {"this_property": ["r²SCAN single point with force-theorem magnetic anisotropy (4 atoms, 8×8×8 k-mesh, spin-polarised): 61 s on 4 vCPUs (Intel Xeon)."]}}